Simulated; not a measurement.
{"formula": "GaSb", "space_group": "F-43m", "property": "a dopant's or impurity's charge states, levels and formation energy", "of": {"defect": "Fe on Ga's site"}, "series": ["Guests on Ga's site in GaSb (F-43m)", "Fe on Ga's site in different crystals"], "results": {"r²SCAN+rVV10": {"method": {"name": "r²SCAN+rVV10 supercell at one k-point, searched from several starting structures in PBEsol, corrected for its size, and set against HSE06's band edges, with the energies of the states that are stable or nearly so from a larger supercell of 128 atoms at four k-points", "program": "VASP 6.6.1 for the supercells and the alignment of the band edges, and our DFT code for the host's permittivities, gap in HSE06 and competing phases, with our own scripts for the search, the relaxations and the size correction", "known_error": "As it's run here, against 45 measured levels of 3d metals on a site (19 in Si or Ge), this method was 0.21 eV off on average, or 17% of the gap (101% at worst), and mostly too high, where guessing mid-gap is 24% off. Any that it didn't find in the gap (8) count as at its edge. That missed our pass mark, since it often mistook the change from one guest to another. As it's run here, 30 levels of 3d metals were 0.19 eV from measured ones on average, or 22% of their mean depth, and mostly too high. Any that it didn't find in the gap (1) count as at its edge. The tests of the method as it's run here weren't blind: the calculation, and our rules for which values count, were refined after results on those cases had been seen, though nothing was fitted to them. With earlier builds and no larger supercell, a blind test passed our mark on 28 levels of Ti to Cu, nearly all in tetrahedral semiconductors, whose depths were 0.18 eV from measured ones on average (21% of the mean depth), though both in gaps of over 3.5 eV were 0.8 eV too high. Formation energies were checked only for 8 interstitial 3d metals in Si, and were 0.43 eV (16%) from measured ones on average, and mostly too low.", "formation_energies": "They are VASP's, all raised by 0.01 eV, which is our DFT code's difference from it on single points at a charge of −1, each with its own elements. That is because VASP's PAW files here are lighter."}, "values": {"host_band_gap_in_HSE06_eV": 0.88, "stable_charges": [0, -1], "transition_levels": [{"charges": "0/-1", "above_valence_band_eV": 0.31, "below_conduction_band_eV": 0.57}], "formation_energy_with_fermi_level_at_valence_band_top_eV": {"0": 1.36, "-1": 1.67, "-2": 2.58, "-3": 4.31}, "formation_energy_with_fermi_level_in_mid_gap_eV": 1.23, "growth_for_these_energies": {"favours_the_defect": "most", "chemical_potentials_from_elements_at_0_K_eV": {"Fe": -0.05, "Ga": -0.42}, "in_equilibrium_with": ["elemental Sb", "solid Fe₃Ga from the Materials Project"]}, "unpaired_electrons": {"0": null, "-1": 4}, "capture_of_a_carrier": {"charge_before": 0, "captures": "electron", "zero_phonon_line_eV": 0.57, "relaxation_energy_eV": 0.09, "mean_phonon_energy_meV": null, "huang_rhys_factor": null, "classical_barrier_to_nonradiative_capture_eV": null, "emission_peak_if_radiative_eV": 0.48, "emission_width_at_300_K_eV": 0.16}}, "bader_charges": {"method": "Bader's partition of r²SCAN+rVV10's density in our DFT code, on VASP's structures and spins, in units of e. They are usually much smaller than formal charges.", "by_the_cell's_charge": {"0": {"guest": 0.55, "atom_that_it_replaces": 0.37, "nearest_neighbours": [{"element": "Sb", "count": 4, "mean_charge": -0.42, "in_the_perfect_crystal": -0.37}]}, "−1": {"guest": 0.47, "atom_that_it_replaces": 0.37, "nearest_neighbours": [{"element": "Sb", "count": 4, "mean_charge": -0.43, "in_the_perfect_crystal": -0.37}]}}}, "second_code": {"method": "Our DFT code repeated the stable states in r²SCAN+rVV10 as single points on VASP's structures and spins, with its own PAW files and its own energies of the elements. It then searched each for a lower electronic state, with the spin free and the atoms held. The structures, the band edges, any change in a larger supercell and any hydrogen-like estimate are taken from the first calculation, so those aren't checked.", "levels_above_valence_band": {"(0/−1)": {"VASP_eV": 0.31, "dft_eV": 0.31, "difference_as_percent_of_the_gap": -0.7}}, "formation_energy_from_the_elements_in_mid_gap": {"VASP_eV": 1.59, "dft_eV": 1.59, "difference_as_percent": 0.4}, "search_by_charge": {"0": "It found no state more than 0.05 eV lower.", "−1": "It found no state more than 0.05 eV lower."}}}, "HSE06": {"method": {"name": "HSE06 supercell at one k-point, with the atoms relaxed from where r²SCAN+rVV10 left them after a search in PBEsol, and corrected for its size, with r²SCAN+rVV10's changes of energy in a larger supercell of 128 atoms at four k-points", "program": "Our DFT code, after the semilocal runs in VASP 6.6.1, with our own scripts for the search, the relaxations and the size correction", "known_error": "As it's run here, against 45 measured levels of 3d metals on a site (19 in Si or Ge), this method was 0.18 eV off on average, or 16% of the gap (101% at worst), where guessing mid-gap is 24% off. Any that it didn't find in the gap (7) count as at its edge. That missed our pass mark, since it often mistook the change from one guest to another. As it's run here, 30 levels of 3d metals were 0.18 eV from measured ones on average, or 21% of their mean depth. Any that it didn't find in the gap (5) count as at its edge. The tests of the method as it's run here weren't blind: the calculation, and our rules for which values count, were refined after results on those cases had been seen, though nothing was fitted to them."}, "values": {"host_band_gap_eV": 0.88, "stable_charges": [0, -1], "further_charges_may_be_stable": true, "transition_levels": [{"charges": "0/-1", "above_valence_band_eV": null, "below_conduction_band_eV": null}]}}, "DD-RSH-CAM": {"method": {"name": "DD-RSH-CAM supercell at one k-point, with the atoms relaxed from where r²SCAN+rVV10 left them after a search in PBEsol, and corrected for its size, with r²SCAN+rVV10's changes of energy in a larger supercell of 128 atoms at four k-points", "program": "Our DFT code, after the semilocal runs in VASP 6.6.1, with our own scripts for the search, the relaxations and the size correction", "known_error": "As it's run here, against 42 measured levels of 3d metals on a site (19 in Si or Ge), this method was 0.23 eV off on average, or 19% of the gap (89% at worst), where guessing mid-gap is 24% off. Any that it didn't find in the gap (7) count as at its edge. That missed our pass mark, since it often mistook the change from one guest to another. It gave no value for 3 more. As it's run here, 27 levels of 3d metals were 0.44 eV from measured ones on average, or 51% of their mean depth. We count that as a miss. Any that it didn't find in the gap (7) count as at its edge. It gave no value for 3 more, which may be the harder ones. The tests of the method as it's run here weren't blind: the calculation, and our rules for which values count, were refined after results on those cases had been seen, though nothing was fitted to them."}, "values": {"host_band_gap_eV": 1.01, "stable_charges": [0, -1], "transition_levels": [{"charges": "0/-1", "above_valence_band_eV": 0.02, "below_conduction_band_eV": 1.0, "doubt": "Its hole may be widely spread, which in so small a cell makes it too deep"}]}}}, "agreement": "The functionals r²SCAN+rVV10, HSE06 and DD-RSH-CAM agree that this defect can turn negative (an acceptor level), and that it is stable at a charge of 0 and −1. A level counts here however deep it is, and needn't dope the crystal. Further charges may be stable in HSE06. The one level that can be compared is (0/−1): r²SCAN+rVV10 and DD-RSH-CAM put it 35% and 2% of the way up their gaps, and differ by 33% of the gap. Levels that aren't settled in HSE06 are left out of this comparison, and may differ more. These results aren't independent: the hybrids start from r²SCAN+rVV10's structures and spins, or from each other's, and try no other charge, and r²SCAN+rVV10 takes HSE06's band edges.", "formation_energy_from_the_elements_in_mid_gap": {"about": "The guest comes from its element at 0 K, and any atom that it replaces returns to its own, so no compound limits their chemical potentials. The Fermi level is in the middle of HSE06's gap, and each method has its own lowest charge there. The elements have r²SCAN's structures and magnetic orders in each method, but for weak moments and moves worth under 0.05 eV, and any change that r²SCAN found in a larger supercell is added in each. Unless it's noted otherwise, the r²SCAN and rev-vdW-DF2 values are VASP's, shifted by our DFT code's difference from it on single points in r²SCAN. The HSE06 value comes from the same code and supercells as its levels, with no dispersion forces. The rev-vdW-DF2 value comes from single points in VASP on r²SCAN's structures and spins, at each charge within 0.5 eV of the lowest in r²SCAN. HSE06's and rev-vdW-DF2's formation energies haven't been checked against measurements.", "r²SCAN+rVV10": {"program": "VASP, shifted towards our DFT code", "charge": -1, "energy_eV": 1.59}, "HSE06": {"no_value": "It isn't settled in this method."}, "rev-vdW-DF2": {"program": "VASP, shifted towards our DFT code", "charge": -1, "energy_eV": 1.7}, "agreement": {"on_the_sign": "they agree", "spread_eV": 0.11, "spread_as_percent_of_the_mean_size": 7}}, "explaining_quantities": {"about": "These are for the first supercell, and the charges that came out stable, except those whose energy is only an estimate. Each functional relaxes from the last one's structure, and stops once it's predicted to gain under 8 meV more (16 in r²SCAN, after its first step), so distances may be a few hundredths of an Å off its own minimum, or still the last one's. One k-point can split bonds that should be equal, by as much as 6% for a soft centre in a narrow gap, and so a splitting of that size doesn't show a real distortion. A guest's move off its site may be false too. Orbitals are Kohn–Sham ones at the supercell's one k-point, which misses the band edges, and count from that functional's own valence-band top with no correction for the cell's charge, so they aren't transition levels. The nearest atoms needn't all be bonded.", "host_band_edges_on_r²SCAN+rVV10's_structure_with_the_mean_potentials_aligned": {"r²SCAN+rVV10": {"valence_band_top_eV": 0.0, "conduction_band_bottom_eV": 0.5}, "HSE06": {"valence_band_top_eV": -0.2, "conduction_band_bottom_eV": 0.67}}, "host_static_permittivity_in_r²SCAN_principal_values": [16.3, 16.3, 16.3], "r²SCAN+rVV10": {"moments_and_shares": "within VASP's atomic spheres", "nearest_atoms_of_the_replaced_atom_Å": {"Sb": [2.64, 2.64, 2.64, 2.64]}, "by_charge": {"0": {"is_settled": false, "nearest_atoms_Å": {"Sb": [2.59, 2.6, 2.61, 2.61]}, "guest_off_its_site_Å": 0.09, "largest_move_of_a_host_atom_Å": 0.11, "the_cell's_moment_μB": 5, "moment_on_the_guest_μB": 3.47, "highest_filled_orbital": {"eV": -0.02, "percent_on_the_guest": 6}, "lowest_empty_orbital": {"eV": 0.24, "percent_on_the_guest": 73}}, "-1": {"nearest_atoms_Å": {"Sb": [2.58, 2.58, 2.58, 2.58]}, "guest_off_its_site_Å": 0.09, "largest_move_of_a_host_atom_Å": 0.12, "the_cell's_moment_μB": 4, "moment_on_the_guest_μB": 3.2, "highest_filled_orbital": {"eV": 0.06, "percent_on_the_guest": 10}, "lowest_empty_orbital": {"eV": 0.66, "percent_on_the_guest": 79}}}}, "HSE06": {"moments_and_shares": "Hirshfeld's and Voronoi's, in our DFT code", "nearest_atoms_of_the_replaced_atom_Å": {"Sb": [2.64, 2.64, 2.64, 2.64]}, "by_charge": {"-1": {"is_settled": false, "nearest_atoms_Å": {"Sb": [2.62, 2.62, 2.63, 2.63]}, "guest_off_its_site_Å": 0.08, "largest_move_of_a_host_atom_Å": 0.07, "the_cell's_moment_μB": 4, "moment_on_the_guest_μB": 3.55, "highest_filled_orbital": {"eV": -0.06, "percent_on_the_guest": 4}, "lowest_empty_orbital": {"eV": 1.55, "percent_on_the_guest": 22}}}}, "DD-RSH-CAM": {"moments_and_shares": "Hirshfeld's and Voronoi's, in our DFT code", "nearest_atoms_of_the_replaced_atom_Å": {"Sb": [2.64, 2.64, 2.64, 2.64]}, "by_charge": {"0": {"nearest_atoms_Å": {"Sb": [2.66, 2.66, 2.68, 2.68]}, "guest_off_its_site_Å": 0.11, "largest_move_of_a_host_atom_Å": 0.1, "the_cell's_moment_μB": 5, "moment_on_the_guest_μB": 3.95, "highest_filled_orbital": {"eV": -0.08, "percent_on_the_guest": 3}, "lowest_empty_orbital": {"eV": 0.4, "percent_on_the_guest": 13}}, "-1": {"nearest_atoms_Å": {"Sb": [2.66, 2.66, 2.67, 2.67]}, "guest_off_its_site_Å": 0.08, "largest_move_of_a_host_atom_Å": 0.06, "the_cell's_moment_μB": 4, "moment_on_the_guest_μB": 3.8, "highest_filled_orbital": {"eV": -0.05, "percent_on_the_guest": 4}, "lowest_empty_orbital": {"eV": 1.64, "percent_on_the_guest": 2}}}}}, "structure": {"host": {"relaxed_in": "r²SCAN+rVV10", "relaxed_by": "our DFT code", "cell": {"a": 6.105}, "sites": [["Ga", "4a", 0, 0, 0], ["Sb", "4c", 0.25, 0.25, 0.25]], "starting_structure": "a calculated one from the Materials Project"}, "defect_in_r²SCAN+rVV10": {"supercell_vectors_Å": [[9.157, 0.0, -9.157], [0.0, 9.157, -9.157], [9.157, 9.157, 0.0]], "the_16_nearest_atoms_from_the_guest_by_charge_Å": {"0, not settled": [["Sb", 1.47, 1.56, 1.46], ["Sb", -1.46, 1.58, -1.46], ["Sb", -1.53, -1.44, 1.55], ["Sb", 1.56, -1.44, -1.53], ["Ga", 0.02, -2.97, -3.05], ["Ga", -3.05, -2.97, 0.02], ["Ga", 0.01, -2.96, 3.08], ["Ga", 3.08, -2.97, 0.01], ["Ga", -3.03, 0.12, -3.03], ["Ga", 3.05, 0.12, 3.05], ["Ga", -3.05, 0.11, 3.08], ["Ga", 3.08, 0.11, -3.05], ["Ga", 0.01, 3.13, -3.03], ["Ga", -3.03, 3.13, 0.02], ["Ga", 0.01, 3.13, 3.05], ["Ga", 3.05, 3.13, 0.01]], "-1": [["Sb", -1.52, -1.42, 1.52], ["Sb", 1.55, -1.42, -1.5], ["Sb", -1.44, 1.57, -1.46], ["Sb", 1.46, 1.55, 1.46], ["Ga", 0.04, -2.95, -3.03], ["Ga", -0.01, -2.95, 3.05], ["Ga", -3.05, -2.97, 0.04], ["Ga", 3.07, -2.96, -0.02], ["Ga", -3.02, 0.14, -3.02], ["Ga", 3.04, 0.13, 3.03], ["Ga", -3.04, 0.08, 3.06], ["Ga", 3.07, 0.08, -3.04], ["Ga", -3.02, 3.12, -0.02], ["Ga", 3.03, 3.11, 0.03], ["Ga", 0.0, 3.13, -3.03], ["Ga", 0.03, 3.12, 3.04]]}}}, "notes": {"on all the methods": ["Charges from +1 to −3 were calculated, in a supercell of 54 atoms whose images lie 12.9 Å apart. There, at one mean-value k-point, away from Γ, VASP relaxed 38 defect structures with PBEsol, and then, with r²SCAN+rVV10, the best at each charge that the defect held. A relaxation stops, often at its first step in the second functional, once it is predicted to gain under 4 meV more in the first or 8 meV in the second (16 after its first step), and that gain is counted. One that runs out of steps may have up to 50 meV left. The size correction (after Kumagai and Oba) uses a static permittivity of 16.3. Across a direct gap of only 0.53 eV that permittivity may be too large, and so the correction too small. Of the structures in PBEsol, 12 began from random distortions, at charges of 0, −1 and −2. Where PBEsol left other forms near the best there, the lowest few were relaxed in r²SCAN+rVV10 too. That stage found no clearly lower state that is counted.", "Only the nearest neighbours are listed, so longer bonds may be left out.", "Every value leaves out spin–orbit coupling, which in r²SCAN+rVV10 narrows the host's gap by 0.22 eV (42%).", "The host was relaxed with its symmetry kept. On a coarser k-mesh that both codes took, VASP's gap with the supercell's PAW files differs from our DFT code's in HSE06 by +0.007 eV (+0.8%), and in DD-RSH-CAM by +0.060 eV (+5.9%). The conduction-band bottom is set by our DFT code's gap, so depths below it from VASP's cells would change by as much against VASP's own.", "DD-RSH-CAM's share of exact exchange comes from the electronic permittivity in r²SCAN, and wasn't made self-consistent. Fitted to the screening in the random-phase approximation on r²SCAN's bands, its inverse range is 1.16 Å⁻¹.", "The search can still miss a lower structure. In 91 settled defects of a random sample, twelve further random starting structures at each charge that they held lowered the least energy at some Fermi level by over 0.1 eV in 11, in r²SCAN's first supercell. The median of those falls was 0.4 eV (17% of the gap), and the largest 1.9 eV. Counting unstable charges too, 27 of 424 states fell by over 0.1 eV. This record's values include no such further random structures.", "To scale any error here, 0.1 eV is 11% of this crystal's gap in HSE06. The tests and other runs of ours that the methods' notes cite mostly used earlier builds of the programs."], "on r²SCAN+rVV10": ["Aligned by the mean electrostatic potential, HSE06's valence-band top lies 0.20 eV below r²SCAN+rVV10's, and its conduction-band bottom 0.18 eV above r²SCAN+rVV10's, whose gap is 0.50 eV with the supercell's settings. Unless it is said below, a deep level stays put while those edges move, so its depth changes by that edge's shift.", "With r²SCAN+rVV10, VASP also relaxed the states that are stable or nearly so in a larger supercell, of 128 atoms whose images lie 17.3 Å apart, and corrected them likewise. That changed their energies by 0.00 eV at 0, +0.01 eV at −1 and −0.01 eV at −2. In that cell they and the perfect crystal were last relaxed with four k-points in place of one, which by itself changed their energies by up to 0.02 eV. The results include those changes, while the structures and the relaxation that follows a capture are the first cell's. Any other charge takes the change of the nearest one that was repeated. Counting from the valence-band top, the first cell alone gave (0/−1) at 0.30 eV.", "At a charge of −1, with four unpaired electrons and 91% of the atoms' spin on one Fe, it has 4 Sb at 2.58 Å, where Ga had 4 Sb at 2.64 Å. At a charge of 0, with five unpaired electrons and 83% of the atoms' spin on one Fe, it has 4 Sb at 2.60 Å, where Ga had 4 Sb at 2.64 Å.", "At a charge of 0 the defect can capture an electron from the conduction-band bottom, which frees 0.57 eV. The atoms then move, by 1.2 amu^½ Å in mass-weighted distance, and give 0.09 eV to phonons, so the emission peaks at 0.48 eV. They relax too little within the cell for the phonons' energy to be told from noise, but by a classical estimate the band is 0.16 eV wide at half its height at 300 K. As it came, that energy is 22 meV, for a Huang–Rhys factor of 3.9, which is only for information. The two states' parabolas cross 0.66 eV up, which is the classical barrier to capture without light. Any error in HSE06's gap passes into these energies. This isn't the light of a transition within Fe's own d or f shells, which wasn't calculated. With so little relaxation the barrier can't be told from noise either. In our tests of an earlier version of this method in GaN, emission peaks were 0.15 to 0.9 eV too low, or 4 to 26% of its gap. This capture's relaxation rests on one k-point in the first supercell, and has no usable check on more. ", "Where Fe has a partly filled d or f shell, its levels are less sure, since r²SCAN misplaces such a shell. The spin isn't settled, since in the first supercell, with three unpaired electrons the charge of 0 lies only about 0.14 eV higher than with five.", "The chemical potentials rest on energies at 0 K in r²SCAN+rVV10, by our DFT code, of the elements, the host and any competing phases, each relaxed within its symmetry and searched for lower magnetic states in small cells. Those phases were picked from lists of known and predicted crystals by earlier calculations and learned potentials' estimates, so one may have been missed. Unmeasured cells that seem to be only the host with a little of the guest weren't counted."], "on HSE06": ["Our DFT code then relaxed the perfect cell and five of the defect's structures in HSE06, on the same lattice but without dispersion forces. The perfect cell's atoms hardly moved. The valence-band top is the perfect cell's highest level, moved by HSE06's step from its k-point to the true top, and the gap of 0.9 eV is HSE06's by our DFT code.", "At each structure's end our DFT code searched for a lower electronic state, with the net spin free. The atoms were held in that search, so it can miss a state that is lower only once they have moved. At a charge of 0 it found a state 0.14 eV lower, with a net moment of 3.0 μB, which isn't counted, since a carrier is in a band or a wide orbital there, which gains too much by exchange with itself in so small a cell.", "With r²SCAN+rVV10, VASP also relaxed the states that are stable or nearly so in a larger supercell, of 128 atoms whose images lie 17.3 Å apart, and corrected them likewise. That changed their energies by 0.00 eV at 0, +0.01 eV at −1 and −0.01 eV at −2. In that cell they and the perfect crystal were last relaxed with four k-points in place of one, which by itself changed their energies by up to 0.02 eV. HSE06 wasn't run in that cell, and its energies at those charges are given the same changes. Any other charge takes the change of the nearest one that was repeated.", "As the Fermi level rises through the gap, the defect's charge goes from 0 to −1. (0/−1) isn't settled: at a charge of 0, a further hole may well be held like the one before it, but this method can't show by how much. It isn't known whether the defect can turn positive.", "Counting from the valence-band top, the study from r²SCAN+rVV10's energies, in the same gap, has (0/−1) at 0.31 eV.", "At a charge of −1, with four unpaired electrons and 89% of the atoms' spin on one Fe, it has 4 Sb at 2.62 Å, where Ga had 4 Sb at 2.64 Å.", "In HSE06 some of the charge is in a band at a charge of −3, so that state is left out.", "The defect's own relaxation in HSE06 gained 0.02 eV at 0, 0.04 eV at −1 and 0.02 eV at −2.", "Where Fe has a partly filled d or f shell, its levels are less sure, since its starting structures and spins come from semilocal functionals, and a hybrid too can misplace such a shell.", "These further numbers aren't settled. Another state at a charge of 0 isn't counted, since a carrier has a wide orbital, which in so small a cell gains too much by exchange with itself. If it is counted, then by HSE06's own states, at 0, −1, −2 and −3, (0/−1) lies 0.14 eV above the valence-band top. The energy of so spread a hole depends on the cell. At its one k-point, the perfect crystal's highest filled level lies 0.20 eV below the valence-band top, and the hole gains up to 0.09 eV by exchange with itself."], "on DD-RSH-CAM": ["Our DFT code then relaxed the perfect cell and five of the defect's structures in DD-RSH-CAM, on the same lattice but without dispersion forces. The perfect cell's atoms hardly moved. The valence-band top is the perfect cell's highest level, moved by DD-RSH-CAM's step from its k-point to the true top, and the gap of 1.0 eV is DD-RSH-CAM's by our DFT code. DD-RSH-CAM's share of exact exchange falls from 100% at short range to 7% at long range, which is the inverse of the crystal's electronic permittivity, and is half way between at 0.4 Å.", "A carrier is widely spread in the hybrid. In so small a cell such a hole's exchange with itself and the size correction tend to make its level too deep, and it may really be shallow.", "At each structure's end our DFT code searched for a lower electronic state, with the net spin free. The atoms were held in that search, so it can miss a state that is lower only once they have moved. At a charge of 0 it found a state 0.15 eV lower, with a net moment of 3.0 μB, which isn't counted, since a carrier is in a band or a wide orbital there, which gains too much by exchange with itself in so small a cell.", "With r²SCAN+rVV10, VASP also relaxed the states that are stable or nearly so in a larger supercell, of 128 atoms whose images lie 17.3 Å apart, and corrected them likewise. That changed their energies by 0.00 eV at 0, +0.01 eV at −1 and −0.01 eV at −2. In that cell they and the perfect crystal were last relaxed with four k-points in place of one, which by itself changed their energies by up to 0.02 eV. DD-RSH-CAM wasn't run in that cell, and its energies at those charges are given the same changes. Any other charge takes the change of the nearest one that was repeated.", "As the Fermi level rises through the gap, the defect's charge goes from 0 to −1. (0/−1) lies 0.02 eV above the valence-band top and 1.00 eV below the conduction-band bottom. No positive state was found to be stable in the gap.", "Counting from the valence-band top, the study from r²SCAN+rVV10's energies, in HSE06's gap of 0.9 eV, has (0/−1) at 0.31 eV. That puts (0/−1) 0.57 eV below HSE06's conduction-band bottom.", "At a charge of −1, with four unpaired electrons and 95% of the atoms' spin on one Fe, it has 4 Sb at 2.66 Å, where Ga had 4 Sb at 2.64 Å. At a charge of 0, with five unpaired electrons and 79% of the atoms' spin on one Fe, it has 4 Sb at 2.67 Å, where Ga had 4 Sb at 2.64 Å.", "In DD-RSH-CAM some of the charge is in a band at a charge of −2 and −3, so those are left out.", "The defect's own relaxation in DD-RSH-CAM gained 0.09 eV at 0 and 0.11 eV at −1. At a charge of 0 a carrier has a wide orbital, which in so small a cell gains up to 0.11 eV too much by exchange with itself, so it may be bound that much less.", "Where Fe has a partly filled d or f shell, its levels are less sure, since its starting structures and spins come from semilocal functionals, and a hybrid too can misplace such a shell.", "These further numbers aren't settled. Another state at a charge of 0 isn't counted, since some of the charge is in a band. If it is counted, then by DD-RSH-CAM's own states, at 0, −1, −2 and −3, (0/−1) lies 0.17 eV above the valence-band top. The energy of so spread a hole depends on the cell. At its one k-point, the perfect crystal's highest filled level lies 0.17 eV below the valence-band top, and the hole gains up to 0.11 eV by exchange with itself."]}, "run_times": ["HSE06 single point, with a search for lower states, in our DFT code (54 atoms): 16 s on one H200.", "HSE06 relaxation, with a search for lower states, in our DFT code, 6 runs (54 atoms): 11 to 57 s each on one H200.", "HSE06 band edges of the host in our DFT code (2 atoms): 6 s on 16 vCPUs (AMD EPYC).", "DD-RSH-CAM single point, with a search for lower states, in our DFT code (54 atoms): 22 s on one H100.", "DD-RSH-CAM relaxation, with a search for lower states, in our DFT code, 6 runs (54 atoms): 16 to 171 s each on one H200.", "DD-RSH-CAM band edges of the host in our DFT code (2 atoms): 7 s on 16 vCPUs (AMD EPYC).", "HSE06 single point of a reference in our DFT code, 2 runs (1 to 4 atoms): 28 to 43 s each on 8 vCPUs (AMD EPYC).", "r²SCAN+rVV10 single point, with a search for lower states, in our DFT code, 3 runs (54 atoms): 72 to 416 s each on 8 vCPUs (AMD EPYC).", "r²SCAN+rVV10 single point of a reference in our DFT code, 2 runs (1 to 4 atoms): 4 to 5 s each on 8 vCPUs (AMD EPYC)."]}